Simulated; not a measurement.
{"formula": "KCl", "space_group": "Fm-3m", "property": "the elastic constants, and the bulk, shear and Young's moduli", "method": {"name": "small strains, starting from the crystal as relaxed in vdW-DF2", "program": "VASP 6.6.1", "run_in": "vdW-DF2", "as_run": ["VASP strained the relaxed crystal, in vdW-DF2."], "in_general": "The cell is strained slightly along each independent direction, its atoms are relaxed, and the elastic constants are read from the stresses, in the ground state's own method and magnetic order. The moduli are Hill's means for a dense polycrystal at 0 K. They say how a perfect crystal gives at first, and nothing of when it yields or breaks. Our DFT code, VASP or ABINIT gives the forces and stresses, and our own scripts fit the constants to them. Outside our DFT code they also relax the atoms, and they correct VASP's stress for its cutoff."}, "notes": ["VASP strained the relaxed crystal, in vdW-DF2."], "caution": "Some of these results are doubtful; see the notes after them.", "structure": {"cell": {"a": 6.346}, "sites": [["K", "4a", 0, 0, 0], ["Cl", "4b", 0.5, 0.5, 0.5]], "relaxed_in": "vdW-DF2", "starting_structure": "a measured one from the Crystallography Open Database"}, "values": {"bulk_modulus_in_GPa": 20, "shear_modulus_in_GPa": 11, "Young's_modulus_in_GPa": 27}, "notes_on_the_results": {"notes": ["Elastic constants in GPa (atoms relaxed under strains of about 1%): C₁₁ = 47.6, C₁₂ = 5.6, C₄₄ = 6.4.", "A polycrystal, by Hill's mean: bulk modulus 19.6 GPa, shear modulus 10.5 GPa, Young's modulus 26.8 GPa, Poisson's ratio 0.27. The crystal is so anisotropic that the mean is only a rough guide, since Reuss's and Voigt's bounds put the shear modulus between 8.8 and 12.2 GPa."]}, "run_times": {"this_calculation": ["The learned potential PET-OMat, finite-difference Hessian to precondition DFT's relaxation, 2 runs (2 atoms): 1 s each on 4 vCPUs (AMD EPYC).", "VASP, vdW-DF2 relaxation in a fixed cell for the elastic constants, 2 runs (2 atoms, 7×7×7 k-mesh, 1 step): 22 s to 2.4 min each on 16 vCPUs (AMD EPYC).", "Together these used 45 vCPU-minutes."]}}